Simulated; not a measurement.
{"title": "Diffusion of Zr through Ti₅Si₃, by Ti vacancies", "series": ["Guests in Ti₅Si₃, on the Ti site", "Zr in silicides, on a metal's site"], "method": "Plane-wave PAW DFT in our DFT code, in a neutral periodic cell of the ideal crystal, of fixed size, at 0 K, with no zero-point energy or spin–orbit coupling. The learned potential PET-OMat-S 1.0 proposed starting structures, and gives none of the values. r²SCAN relaxed them with quicker settings: a 2×2×2 k-mesh, a smearing of 0.2 eV, coarser grids, larger cores for a host's late metals, and plane waves that fade out around 390 eV. r²SCAN's energies are single points at those structures, on a 5×5×5 mesh (interpolated from a coarser one) with that cutoff at 390 eV and a search for lower electronic and magnetic states, and are extrapolated from a smearing of 0.1 eV to none. PBEsol, RPBE and optB86b-vdW gave single points on the coarse mesh, with spin only where r²SCAN has moments and with those structures stretched to each one's own lattice, and take r²SCAN's correction for the mesh.", "search": "The potential found 24 forms and tried 106 paths between them. r²SCAN then made 16 relaxations, screened the saddles that could matter by single points, and made 11 climbing-image elastic bands, from bent starts. No saddle's vibrations were calculated. The search allows one vacancy, within 5.7 Å of the guest, and at most one host atom on a wrong site, so it leaves out clusters of vacancies. This is diffusion through the perfect lattice, while in a real film grain boundaries are often much faster.", "definitions": "The migration barrier is the highest saddle of the lowest path found on which the guest can travel without end, over the defect's lowest form. The pair has to travel as a whole, so the vacancy must also get round the guest, or leave it and come back. A binding energy is positive where the two attract. The activation energies are the highest saddle over the lone guest on its site, with and without the cost of making the vacancy, and hold at low temperature while few guests are paired. But where a vacancy costs less than the binding energy, most guests on these sites are paired in equilibrium, so the one with equilibrium vacancies counts from the pair, and equals the migration barrier. Clusters aren't allowed for. A guest that prefers another sort of site has to pay that difference too. A removed host atom goes to a reservoir at either of two limits. Each is where the host meets that pure element (hexagonal close-packed Ti; diamond-cubic Si) or, if that comes first, where the other element's vacancies cost nothing. Each method has its own limits, which are named as in r²SCAN. These are outer bounds, which ignore antisites, the host's other compounds and any that the guest would form. A relaxation volume is by how much the defect would swell the crystal at a fixed shape (which the bulk modulus also assumes), and directions are on the conventional cell's three axes.", "known_errors": "Against measurements, the main method's activation energies with equilibrium vacancies, taken at a pure element's chemical potential or midway between the two and not at these records' narrower limits, were 51% off on average (2.25 eV, and at worst 101% too high, for Mo in MoSi₂) for 10 cases in TiC, ZrC, NbC, NiAl, MoSi₂, TiSi₂, CoSi₂ and TiN, and 9 were too high. That misses our mark for the values. The other functionals erred alike. The cell's size and the search's limits explain a part. The rest, which wasn't tested, is probably that real samples are off stoichiometry, and diffuse by clusters of defects or along boundaries. So diffusion in a real film may be many decades faster. The barrier wasn't checked apart from the other terms. In tests, a final mesh 1.6 times as dense moved 9 barriers by 0.01 eV on average (0.4% of their size, and 0.03 eV at most), and 21 vacancies' formation energies by 0.03 eV on average (1.4% of their size, and 0.13 eV at most). Cells of twice the size moved 14 barriers by 0.09 eV on average (3.0% of their size, and 0.39 eV at most), and 12 vacancies' formation energies by 0.07 eV on average (2.3% of their size, and 0.29 eV at most). VASP in our DFT code's place moved 7 barriers by 0.01 eV on average (0.3% of their size, and 0.02 eV at most), and 4 vacancies' formation energies by 0.01 eV on average (0.3% of their size, and 0.02 eV at most). The search can miss a lower path or form. Of 53 routes that a test searched again, twice as hard and with other potentials, 4 ended with a saddle or a resting form over 0.1 eV lower, and 2 with one that much higher, by up to 23% of the barrier. Binding energies are less sure in proportion. The denser mesh moved 7 of them by 0.03 eV on average (9% of their size, and 0.06 eV at most), and the larger cells moved 10 by 0.04 eV (10%, and 0.14 eV at most).", "doubts": ["Some of these results are doubtful; see the notes after them."], "host": {"name": "Ti₅Si₃", "structure": "Mn₅Si₃ type", "space_group": "P6_3/mcm (193)", "r²SCAN lattice constants, Å": [7.444, 7.444, 5.113], "r²SCAN bulk modulus, GPa": 148, "supercell": "144 sites, at least 12.89 Å from their images", "formation energy, eV per atom": {"r²SCAN": -0.81, "PBEsol": -0.84, "RPBE": -0.75, "optB86b-vdW": -0.78}, "r²SCAN chemical potentials, in eV from the pure elements'": {"Ti-rich": {"Ti": 0.0, "Si": -2.17}, "Si-rich": {"Ti": -1.3, "Si": 0.0}}}, "values": {"migration barrier, eV": {"r²SCAN": 2.94, "PBEsol": 2.9, "RPBE": 2.75, "optB86b-vdW": 2.8}, "vacancy's formation energy, eV": {"against pure Ti": {"r²SCAN": 2.87, "PBEsol": 3.0, "RPBE": 2.67, "optB86b-vdW": 2.82}, "Ti-rich": {"r²SCAN": 2.87, "PBEsol": 3.0, "RPBE": 2.67, "optB86b-vdW": 2.82}, "Si-rich": {"r²SCAN": 1.56, "PBEsol": 1.66, "RPBE": 1.47, "optB86b-vdW": 1.58}}, "activation energy with equilibrium vacancies, eV": {"Ti-rich": {"r²SCAN": 5.78, "PBEsol": 5.88, "RPBE": 5.4, "optB86b-vdW": 5.6}, "Si-rich": {"r²SCAN": 4.48, "PBEsol": 4.54, "RPBE": 4.2, "optB86b-vdW": 4.36}}, "binding energy of the lowest pair, eV": {"r²SCAN": 0.02, "PBEsol": 0.02, "RPBE": 0.02, "optB86b-vdW": 0.02}, "activation energy at a fixed concentration of vacancies, eV": {"r²SCAN": 2.92, "PBEsol": 2.88, "RPBE": 2.73, "optB86b-vdW": 2.78}, "the path's highest hop that moves the guest": {"in which": "the guest moves 3.07 Å", "its top over the lowest pair, eV": {"r²SCAN": 2.74, "PBEsol": 2.63, "RPBE": 2.58, "optB86b-vdW": 2.56}}, "directions": "That barrier is for travel along [0 0 1] or any equivalent. A vacancy that goes further than 5.7 Å from the guest wasn't tried, and might open more directions at that barrier.", "migration barrier in all three dimensions (an upper bound), eV": {"r²SCAN": 3.88, "PBEsol": 3.72, "RPBE": 3.48, "optB86b-vdW": 3.65}, "agreement": "r²SCAN, PBEsol, RPBE and optB86b-vdW put the migration barrier from 2.75 to 2.94 eV, a spread of 6% of r²SCAN's value."}, "rates": {"about": "Each is log₁₀ of a rate in s⁻¹, as ν exp(−E/kT) with that functional's energy. ν is 4.8 THz, the frequency in a sine-shaped well of the limiting hop's r²SCAN height, length and mass. That leaves out the entropy and the number of equivalent hops, which can add two or more decades, and an error of 0.1 eV is 0.75 decades at 400 °C.", "one pair's passages over the highest saddle": {"100 °C": {"r²SCAN": -27.0, "PBEsol": -26.5, "RPBE": -24.4, "optB86b-vdW": -25.2}, "400 °C": {"r²SCAN": -9.3, "PBEsol": -9.1, "RPBE": -7.9, "optB86b-vdW": -8.3}, "800 °C": {"r²SCAN": -1.1, "PBEsol": -1.0, "RPBE": -0.2, "optB86b-vdW": -0.5}}}, "the lowest form, in r²SCAN": {"form": "The guest is on a site of Ti, 0.11 Å from its centre. Empty site: Ti (4.8 Å from the guest).", "guest's nearest atoms' distances, Å": {"Si": [2.64, 2.65, 2.78, 2.84, 2.85], "Ti": [3.16, 3.16, 3.16, 3.17, 3.17, 3.17, 3.18, 3.18, 3.19, 3.2]}, "guest's moment, μB": 0.0, "relaxation volume, Å³": -0.1, "atoms around the guest (x y z from it, Å)": "Si 2.12 1.57 0.00; Si -2.44 -1.04 0.07; Si 1.40 -2.40 0.00; Si 0.59 -1.00 2.60; Si 0.59 -0.99 -2.61; Ti -1.82 -0.10 -2.58; Ti -1.80 -0.08 2.60; Ti -2.77 1.53 -0.01; Ti -0.88 -2.76 -1.29; Ti -0.88 -2.76 1.28; Ti 1.02 1.54 2.58; Ti 1.02 1.54 -2.59; Ti 0.09 3.18 -0.01; Ti 2.86 -0.61 1.28; Ti 2.86 -0.61 -1.29"}, "the highest saddle, in r²SCAN": {"on a hop in which": "an atom of Ti moves 3.19 Å", "that atom's nearest atoms' distances, Å": {"Si": [2.52, 2.53, 3.24, 3.27], "Ti": [2.7, 2.72, 3.06, 3.25], "Zr": [3.11]}, "guest's nearest atoms' distances, Å": {"Si": [2.61, 2.63, 2.75, 2.84, 2.85], "Ti": [3.08, 3.11, 3.14, 3.16, 3.16, 3.2, 3.2, 3.2, 3.21, 3.29]}, "guest's moment, μB": 0.0, "relaxation volume, Å³": 8.9, "atoms around the guest (x y z from it, Å)": "Si -2.45 -0.91 0.05; Si 2.11 1.57 -0.03; Si 1.34 -2.41 0.00; Si 0.54 -0.98 -2.61; Si 0.55 -1.05 2.59; Ti 0.93 1.48 2.54; Ti -1.97 2.08 1.21; Ti 2.81 -0.63 1.27; Ti 2.81 -0.62 -1.30; Ti -0.96 -2.72 -1.28; Ti -0.95 -2.77 1.27; Ti 0.99 1.55 -2.62; Ti -1.86 -0.07 -2.60; Ti 0.09 3.21 -0.15; Ti -1.88 -0.18 2.70"}, "path": {"about": "Energies here are r²SCAN's with the quicker settings, over form A, which is the lowest with the final ones. These hops can be repeated without end, and each round advances the guest by 2.56 Å along [0 0 1] on average.", "forms": {"A": {"energy, eV": 0.0, "form": "The guest is on a site of Ti, 0.11 Å from its centre. Empty site: Ti (4.8 Å from the guest)."}, "B": {"energy, eV": 0.71, "form": "The guest is on a site of Ti, 0.15 Å from its centre. Empty site: Ti (3.1 Å from the guest)."}, "C": {"energy, eV": 0.86, "form": "The guest is on a site of Ti, 0.06 Å from its centre. Empty site: Ti (4.5 Å from the guest)."}, "D": {"energy, eV": 0.74, "form": "The guest is on a site of Ti, 0.13 Å from its centre. Empty site: Ti (3.1 Å from the guest)."}}, "hops": [{"from": "A", "to": "B", "in which": "an atom of Ti moves 3.07 Å", "top, eV": 2.93}, {"from": "B", "to": "C", "in which": "an atom of Ti moves 3.19 Å", "top, eV": 2.99}, {"from": "C", "to": "D", "in which": "an atom of Ti moves 3.22 Å", "top, eV": 2.92}, {"from": "D", "to": "D", "in which": "the guest moves 3.07 Å", "top, eV": 2.72}, {"from": "D", "to": "C", "in which": "an atom of Ti moves 3.22 Å", "top, eV": 2.92}, {"from": "C", "to": "B", "in which": "an atom of Ti moves 3.19 Å", "top, eV": 2.99}, {"from": "B", "to": "A", "in which": "an atom of Ti moves 3.07 Å", "top, eV": 2.93}]}, "notes_on_the_results": {"doubts": ["The final run for another saddle fell 0.11 eV into another electronic or magnetic state, and the atoms weren't relaxed again."]}, "run_times": ["r²SCAN relaxation of the perfect supercell, in our DFT code (144 atoms): 132 s on 16 vCPUs (AMD EPYC).", "r²SCAN single points at the full cutoff, on the fine mesh with a search for lower electronic states, and on the coarse mesh, in our DFT code, 11 runs (143 to 144 atoms): 1,320 to 6,245 s each on 32 vCPUs (AMD EPYC, Intel Xeon).", "single points in PBEsol, RPBE, optB86b-vdW, in our DFT code, 4 runs (143 to 144 atoms): 230 to 17,934 s each on 8 vCPUs (AMD EPYC, Intel Xeon).", "relaxations of a reference crystal or molecule in each functional, in our DFT code, 8 runs (2 to 16 atoms): 5 to 34 s each on 8 vCPUs (AMD EPYC).", "a search for forms and paths with the learned potential PET-OMat-S 1.0, which only proposes structures (143 atoms): 1,046 s on 8 vCPUs (Intel Xeon).", "a stretch of the search for the lowest path, which is many r²SCAN relaxations and elastic bands, in our DFT code, 4 runs (143 atoms): 831 to 3,201 s each on 16 vCPUs (AMD EPYC, Intel Xeon).", "a search for single sites' forms with the learned potential PET-OMat-S 1.0, which only proposes structures, 2 runs (143 to 144 atoms): 107 to 348 s each on 4 vCPUs (AMD EPYC).", "r²SCAN relaxations of one site, in our DFT code, 2 runs (143 to 144 atoms): 237 to 1,267 s each on 8 vCPUs (AMD EPYC)."]}